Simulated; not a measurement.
{"material": "amorphous SiO₂/largely crystalline HfO₂ with an oxide layer of Mo, at 10.9×10¹⁴ cations/cm²", "family": "thinner and thicker dipole layers between amorphous silica and largely crystalline hafnia", "design": {"dopant": "Mo", "codopant": null, "share": 50, "cations": 12}, "added_cations_1e14_per_cm2": {"Mo": 10.88}, "method": "Learned potentials made this structure. NEP89 quenched the two films, and PET-MAD relaxed them, and then, with every mass set to 25 u, melted the middle of the stack at 5000 K, held it at 3200 K for 4.5 ps, cooled it to 1400 K in 9 ps and then to 100 K, and relaxed it. r²SCAN at 500 eV (PAW, Γ point, dipole correction) then relaxed it for up to 12 steps, towards 0.12 eV/Å. Atoms tagged 0 stayed where the potentials put them, and those tagged 2 moved as one body. The undoped stacks' and crystalline oxides' values were calculated beforehand in the DFT code, with the same PAW files. A threshold shift is the vacuum step of a blank, which is the same stack with a layer of HfO₂, less this stack's. The blank's layer has as many cations as this one. What HSE06 adds to the blank is taken from a blank with eight. No cell was tested for whether bonds still join the silica to the hafnia.", "check_against_measurements": "At this dose the method failed its check. With La, Al and Y, mean shifts from the blank were 0.37 V off, where predicting no shift gives 0.29, though the three came out in the measured order. From the stack with no layer, which wasn't the check's zero, they were 0.20 V off. The measured values were interpolated or scaled from other doses, and the other elements and quantities are unchecked at this one. No measured shift was compared for Mo.", "limits": "There is no silicon channel, gate metal or fixed charge, and the layer was put at the interface by hand. The potentials have no explicit long-range electrostatics. PET-MAD's energies favour large dipoles more than r²SCAN's do, so it probably exaggerates differences between layers. The slab's free faces can set its gap. The melt's height is fixed by an assumed volume for each oxide, which the added thickness mostly repeats.", "note": "This is one small glass. Its step scatters from glass to glass by 0.6 to 1.2 V, depending on the layer, so only the mean of many is a prediction. A state's shares are as the DFT code divides it among the atoms, and another division would give other shares.", "zero_of_the_shifts": "The blank only adds HfO₂ to HfO₂, which should shift nothing, yet its vacuum step lies 0.41 ± 0.05 V from that of the stack with no layer, for an unknown cause. So the zero of these shifts is unsure by about that much, and those from the blank were mostly more negative than the measured ones.", "threshold_shift_of_all_cells_V": {"mean": -0.455, "standard_error": 0.092, "cells": 126, "mean_from_the_stack_with_no_layer": -0.041}, "r2SCAN": {"vacuum_step_hafnia_less_silica_eV": -0.731, "slab_gap_eV": 2.618, "highest_filled_state_shares": {"O": 0.95, "Si": 0.0, "Hf": 0.04, "Mo": 0.01}, "lowest_empty_state_shares": {"O": 0.38, "Si": 0.01, "Hf": 0.03, "Mo": 0.59}, "threshold_shift_V": -0.381, "largest_force_left_eV_per_angstrom": 0.295, "dopants": {"Mo": {"effective_coordination_number": 4.02, "oxygen_bond_angstrom": 1.798, "share_of_its_oxygens_on_Si": 0.08, "share_of_its_oxygens_on_Hf": 0.56}}, "Si_O_Si_bridges": 46, "oxygens_on_one_Si": 4, "O_O_bonds": 0}, "structure_from_the_learned_potentials": {"cell_angstrom": [10.5, 10.5, 33.0], "elements": "O O O Si O Si Si Si O O O O O O Si O Si Si O O O O O O Si O Si O O Si Si Si O Si O O O Si Si O O O O O O O O Si O O O Si O Si O O O O O O Si O Si O Si O Si O Si O Si O O O O O O O Hf O O O O O O Hf Hf Hf O Hf O Hf O O Hf O O O O O O O O O O Hf O O Hf O O O O Hf O Hf Hf O O O O Hf O Hf O O Hf O O O Hf Hf O O Hf Hf Hf Hf O Hf Hf O O Hf O Mo O O O Mo O O Mo O O O O O O O O Mo O O Mo Mo O O O Mo O Mo O Mo O Mo O Mo O O O O O O Mo O O O O O O O", "tags": "101000111111111001111000110001010101111100111011101011100000001001110000112112112122122211111222121211211222112211112222212112211111212222212221111111111111111111111111111111111111111111111111", "positions_angstrom": [[8.371, 4.764, 12.859], [4.009, 0.845, 5.83], [1.994, 1.522, 12.112], [4.506, 9.771, 5.945], [3.148, 3.468, 6.298], [2.521, 4.906, 6.894], [3.268, 4.869, 9.814], [9.129, 2.949, 9.388], [4.468, 8.024, 14.345], [9.934, 5.524, 10.912], [4.577, 0.028, 12.154], [7.155, 9.263, 12.119], [2.095, 5.732, 10.466], [8.79, 8.743, 10.035], [7.034, 4.328, 13.67], [4.399, 2.02, 8.19], [7.486, 9.611, 6.137], [3.91, 2.07, 9.703], [1.894, 2.316, 15.396], [3.222, 0.661, 10.099], [7.006, 1.078, 11.595], [7.993, 0.663, 5.995], [10.472, 0.589, 6.38], [8.596, 8.468, 5.722], [6.057, 10.272, 11.442], [7.256, 5.927, 10.566], [9.773, 7.464, 6.278], [3.448, 8.718, 5.234], [9.188, 4.302, 8.408], [2.998, 0.267, 11.663], [3.411, 1.947, 6.893], [8.507, 5.814, 11.622], [0.634, 7.739, 5.389], [0.712, 2.574, 11.903], [2.069, 1.305, 7.551], [5.268, 7.417, 11.556], [2.231, 9.388, 12.016], [8.617, 8.725, 11.681], [0.938, 5.584, 11.586], [7.818, 3.182, 10.323], [2.666, 6.396, 6.186], [0.243, 10.16, 8.775], [0.752, 10.374, 14.628], [1.022, 6.966, 12.472], [4.857, 2.541, 15.744], [9.349, 5.873, 6.205], [5.824, 9.842, 9.888], [0.921, 8.457, 11.808], [0.799, 8.122, 10.216], [8.902, 1.745, 8.274], [2.899, 3.301, 10.014], [9.834, 4.478, 6.919], [4.762, 5.263, 10.297], [6.624, 2.589, 11.242], [10.364, 2.576, 10.462], [1.863, 9.152, 7.074], [10.144, 7.732, 7.855], [6.03, 9.548, 5.364], [9.42, 3.087, 6.114], [0.948, 4.583, 7.068], [9.185, 1.55, 6.673], [3.348, 5.159, 8.251], [5.77, 6.527, 10.263], [7.209, 9.273, 7.7], [2.166, 7.961, 5.96], [5.232, 2.454, 10.49], [10.197, 8.681, 9.181], [6.277, 3.403, 12.591], [1.078, 0.036, 7.436], [4.611, 9.432, 7.543], [5.838, 8.989, 8.497], [5.655, 7.423, 8.886], [1.997, 8.382, 16.078], [8.664, 9.671, 22.47], [1.701, 4.431, 27.714], [5.735, 9.326, 22.114], [0.636, 7.879, 24.075], [4.14, 0.922, 27.763], [1.801, 2.604, 23.643], [8.371, 4.795, 24.141], [1.736, 2.684, 25.757], [3.903, 6.636, 17.333], [1.7, 0.931, 27.71], [6.953, 7.926, 27.714], [0.423, 0.962, 24.082], [5.578, 4.425, 26.24], [0.329, 4.428, 26.238], [8.246, 6.174, 27.338], [1.205, 4.846, 20.105], [6.81, 2.688, 23.521], [1.039, 2.266, 19.023], [1.878, 6.873, 20.072], [2.975, 1.017, 23.518], [4.143, 4.424, 27.764], [5.577, 0.923, 26.241], [9.39, 0.927, 27.766], [10.354, 7.837, 20.229], [1.738, 9.676, 25.756], [2.442, 8.562, 18.862], [9.393, 4.426, 27.764], [8.595, 6.284, 21.811], [3.495, 3.115, 20.334], [9.709, 2.679, 25.948], [6.944, 1.408, 19.742], [8.907, 4.012, 20.045], [8.244, 9.674, 27.34], [9.714, 9.679, 25.95], [4.461, 2.674, 25.951], [9.796, 0.832, 21.937], [7.99, 9.166, 18.717], [6.988, 6.176, 25.755], [9.712, 6.176, 25.945], [3.436, 8.624, 23.704], [1.899, 5.94, 23.655], [5.896, 7.812, 24.152], [8.765, 0.651, 18.207], [8.243, 2.676, 27.341], [4.462, 9.673, 25.948], [6.989, 9.67, 25.757], [6.952, 4.428, 27.711], [1.702, 7.925, 27.708], [4.713, 4.706, 21.88], [1.739, 6.173, 25.752], [9.707, 8.136, 18.349], [6.981, 0.235, 17.108], [4.463, 6.174, 25.948], [0.327, 0.93, 26.241], [6.168, 0.834, 24.083], [2.894, 4.071, 22.798], [5.418, 2.58, 21.919], [1.863, 9.91, 23.686], [5.276, 6.095, 18.809], [9.394, 7.924, 27.76], [8.452, 2.009, 22.79], [0.33, 7.925, 26.236], [5.581, 7.923, 26.241], [2.994, 6.173, 27.336], [2.992, 2.675, 27.339], [4.142, 7.923, 27.764], [9.972, 7.964, 22.308], [2.994, 9.672, 27.338], [6.986, 2.674, 25.758], [6.95, 0.925, 27.711], [7.035, 9.501, 23.653], [6.977, 4.456, 22.179], [6.365, 3.211, 16.778], [8.583, 7.25, 12.318], [1.133, 6.64, 21.975], [7.767, 2.654, 17.628], [4.532, 7.995, 22.41], [3.368, 8.149, 21.129], [2.788, 3.833, 17.632], [4.815, 6.764, 13.279], [5.136, 2.504, 18.157], [7.456, 6.288, 19.189], [10.061, 9.3, 12.224], [0.688, 9.691, 22.083], [10.264, 2.136, 13.202], [2.926, 1.028, 17.611], [9.306, 6.814, 16.848], [10.11, 4.054, 17.345], [3.243, 2.437, 16.745], [6.039, 4.866, 17.244], [4.561, 9.478, 16.921], [0.172, 5.576, 16.847], [7.316, 6.014, 23.589], [7.232, 3.577, 15.091], [5.933, 4.464, 20.023], [4.45, 0.53, 20.093], [7.774, 5.15, 20.532], [3.79, 6.249, 23.027], [3.182, 8.298, 17.265], [6.819, 7.953, 16.419], [6.348, 9.085, 17.563], [8.333, 7.586, 23.786], [1.696, 3.17, 20.272], [0.715, 4.396, 24.141], [0.332, 1.467, 14.875], [6.193, 5.704, 13.947], [9.639, 1.47, 16.146], [9.457, 0.823, 20.05], [1.144, 4.108, 12.243], [3.761, 5.849, 20.146], [1.025, 6.603, 18.195], [5.336, 1.951, 20.058], [5.871, 6.571, 21.94], [5.542, 8.087, 18.936], [5.702, 4.532, 24.087], [0.876, 2.338, 21.774], [0.971, 5.405, 15.358], [3.456, 5.776, 13.171], [10.205, 9.863, 17.699]]}, "structure_after_r2SCAN": {"cell_angstrom": [10.5, 10.5, 33.0], "elements": "O O O Si O Si Si Si O O O O O O Si O Si Si O O O O O O Si O Si O O Si Si Si O Si O O O Si Si O O O O O O O O Si O O O Si O Si O O O O O O Si O Si O Si O Si O Si O Si O O O O O O O Hf O O O O O O Hf Hf Hf O Hf O Hf O O Hf O O O O O O O O O O Hf O O Hf O O O O Hf O Hf Hf O O O O Hf O Hf O O Hf O O O Hf Hf O O Hf Hf Hf Hf O Hf Hf O O Hf O Mo O O O Mo O O Mo O O O O O O O O Mo O O Mo Mo O O O Mo O Mo O Mo O Mo O Mo O O O O O O Mo O O O O O O O", "tags": "101000111111111001111000110001010101111100111011101011100000001001110000112112112122122211111222121211211222112211112222212112211111212222212221111111111111111111111111111111111111111111111111", "positions_angstrom": [[8.475, 4.729, 12.73], [4.009, 0.845, 5.83], [2.01, 1.561, 12.092], [4.506, 9.771, 5.945], [3.148, 3.468, 6.298], [2.521, 4.906, 6.894], [3.319, 4.871, 9.811], [9.139, 2.95, 9.368], [4.607, 7.985, 14.349], [10.011, 5.586, 10.825], [4.584, 0.035, 12.143], [7.158, 9.25, 12.11], [2.195, 5.78, 10.482], [8.801, 8.736, 10.039], [7.168, 4.296, 13.584], [4.399, 2.02, 8.19], [7.486, 9.611, 6.137], [3.916, 2.066, 9.702], [1.919, 2.684, 15.172], [3.215, 0.662, 10.09], [7.024, 1.066, 11.595], [7.993, 0.663, 5.995], [10.472, 0.589, 6.38], [8.596, 8.468, 5.722], [6.067, 10.266, 11.44], [7.328, 5.931, 10.482], [9.773, 7.464, 6.278], [3.448, 8.718, 5.234], [9.188, 4.302, 8.408], [3.005, 0.287, 11.659], [3.411, 1.947, 6.893], [8.577, 5.828, 11.539], [0.634, 7.739, 5.389], [0.742, 2.618, 11.828], [2.069, 1.305, 7.551], [5.346, 7.359, 11.551], [2.233, 9.418, 12.016], [8.626, 8.721, 11.688], [0.992, 5.628, 11.549], [7.832, 3.16, 10.299], [2.666, 6.396, 6.186], [0.243, 10.16, 8.775], [0.865, 10.614, 14.62], [1.055, 6.99, 12.453], [4.955, 3.025, 15.57], [9.349, 5.873, 6.205], [5.825, 9.843, 9.884], [0.933, 8.48, 11.803], [0.821, 8.145, 10.209], [8.902, 1.745, 8.274], [2.92, 3.31, 10.019], [9.834, 4.478, 6.919], [4.835, 5.224, 10.25], [6.642, 2.569, 11.217], [10.409, 2.606, 10.391], [1.863, 9.152, 7.074], [10.144, 7.732, 7.855], [6.03, 9.548, 5.364], [9.42, 3.087, 6.114], [0.948, 4.583, 7.068], [9.185, 1.55, 6.673], [3.348, 5.159, 8.251], [5.826, 6.5, 10.229], [7.209, 9.273, 7.7], [2.166, 7.961, 5.96], [5.244, 2.419, 10.484], [10.203, 8.681, 9.182], [6.314, 3.428, 12.534], [1.078, 0.036, 7.436], [4.611, 9.432, 7.543], [5.838, 8.989, 8.497], [5.655, 7.423, 8.886], [2.252, 8.57, 15.61], [9.08, 10.237, 22.065], [2.131, 4.984, 27.252], [6.155, 9.861, 21.623], [1.072, 8.412, 23.618], [4.57, 1.474, 27.302], [2.215, 3.171, 23.17], [8.805, 5.367, 23.692], [2.166, 3.237, 25.295], [4.113, 6.762, 16.798], [2.13, 1.484, 27.248], [7.383, 8.478, 27.253], [0.834, 1.524, 23.613], [6.008, 4.978, 25.779], [0.759, 4.98, 25.776], [8.676, 6.727, 26.876], [1.562, 5.291, 19.661], [7.237, 3.244, 23.096], [1.266, 2.648, 18.567], [2.128, 7.32, 19.569], [3.382, 1.583, 23.057], [4.573, 4.976, 27.303], [6.007, 1.476, 25.78], [9.82, 1.479, 27.304], [10.619, 8.338, 19.816], [2.168, 10.228, 25.294], [2.855, 8.778, 18.232], [9.823, 4.978, 27.302], [8.953, 6.83, 21.399], [3.87, 3.529, 19.969], [10.139, 3.231, 25.486], [7.107, 1.519, 19.484], [9.309, 4.638, 19.597], [8.674, 10.226, 26.878], [10.144, 10.232, 25.489], [4.891, 3.226, 25.489], [10.212, 1.396, 21.566], [7.986, 9.671, 18.14], [7.418, 6.729, 25.293], [10.142, 6.729, 25.483], [3.849, 9.192, 23.192], [2.309, 6.506, 23.195], [6.297, 8.344, 23.677], [8.928, 1.038, 17.979], [8.673, 3.228, 26.879], [4.892, 10.225, 25.486], [7.419, 10.223, 25.295], [7.382, 4.98, 27.249], [2.132, 8.477, 27.246], [5.094, 5.268, 21.406], [2.168, 6.725, 25.29], [9.709, 8.439, 17.983], [6.996, 1.011, 16.641], [4.893, 6.726, 25.486], [0.756, 1.482, 25.779], [6.595, 1.385, 23.621], [3.345, 4.627, 22.397], [5.806, 3.114, 21.536], [2.295, 10.466, 23.221], [5.55, 6.517, 18.258], [9.824, 8.477, 27.299], [8.895, 2.615, 22.389], [0.759, 8.478, 25.774], [6.011, 8.476, 25.779], [3.423, 6.726, 26.875], [3.422, 3.228, 26.877], [4.572, 8.476, 27.303], [10.373, 8.524, 21.873], [3.424, 10.225, 26.877], [7.416, 3.227, 25.296], [7.379, 1.477, 27.249], [7.426, 10.031, 23.187], [7.388, 5.015, 21.732], [6.666, 3.434, 16.687], [8.6, 7.234, 12.298], [1.523, 7.174, 21.506], [8.101, 3.099, 17.593], [4.933, 8.536, 21.89], [3.777, 8.636, 20.605], [3.023, 4.174, 17.492], [4.945, 6.711, 13.276], [5.461, 2.86, 18.021], [7.972, 6.965, 18.715], [10.067, 9.3, 12.23], [1.098, 10.232, 21.634], [10.232, 2.205, 13.077], [3.269, 1.397, 17.28], [9.537, 7.415, 16.202], [10.165, 4.587, 16.562], [3.357, 2.841, 16.425], [6.409, 5.166, 16.874], [4.728, 9.935, 16.194], [0.34, 6.121, 16.291], [7.726, 6.544, 23.136], [7.484, 3.511, 14.946], [6.376, 5.093, 19.582], [4.539, 0.891, 19.988], [8.154, 5.757, 20.059], [4.198, 6.804, 22.55], [3.579, 8.509, 16.633], [7.221, 8.923, 15.543], [6.535, 9.768, 16.81], [8.728, 8.138, 23.343], [2.07, 3.613, 19.693], [1.126, 4.956, 23.673], [0.402, 1.709, 14.762], [6.349, 5.681, 13.906], [9.708, 1.764, 16.022], [9.731, 1.388, 19.708], [1.175, 4.144, 12.192], [4.102, 6.312, 19.666], [0.982, 6.981, 17.851], [5.557, 2.212, 19.859], [6.263, 7.121, 21.433], [5.724, 8.459, 17.99], [6.151, 5.114, 23.64], [1.322, 2.871, 21.272], [1.401, 5.948, 14.98], [3.599, 5.716, 13.157], [10.333, 10.186, 17.526]]}, "run_times": ["melt and quench of 2 cells with the learned potential PET-MAD, 64 runs (192 atoms): 2,609 to 7,186 s each on 4 vCPUs (AMD EPYC, Intel Xeon).", "r²SCAN relaxation, 127 runs (192 atoms): 134 to 1,825 s each on 16 vCPUs (AMD EPYC, Intel Xeon).", "HSE06 single point, 4 runs (192 atoms): 673 to 874 s each on 16 vCPUs (AMD EPYC)."]}